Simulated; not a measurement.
{"formula": "HfTi2ZnN", "space_group": "P4/mmm", "property": "plasma frequency and Fermi velocity", "method": {"name": "r²SCAN", "program": "The DFT code and BoltzTraP2 26.3.1", "known_error": "In our tests on 28 metals, its plasma frequencies missed the measured ones by 13% in the median and were mostly too high, most of all in the magnets Fe and FeSn, at 1.7 and 2.6 times the measured."}, "notes": ["BoltzTraP2 interpolated the bands from 270 irreducible k-points. The sums over the Fermi surface are at 300 K, without spin–orbit coupling. The plasma frequency is Drude's, unscreened. All electrons are taken to have one mean free path λ, which isn't calculated. Correlations that make electrons heavier are left out.", "These are the figures of the magnetic order that is given, and can change much with that order."], "caution": "The crystal's structure or ground state is in some doubt; see the notes after the results.", "values": {"plasma_frequency_eV": 3.13, "rms_fermi_velocity_1e5_m_per_s": 3.2, "resistivity_times_mean_free_path_1e-16_ohm_m2": 17.6, "lowest_plasma_frequency_eV": 3.1, "highest_plasma_frequency_eV": 3.19, "resistivity_times_mean_free_path_along_best_axis_1e-16_ohm_m2": 17.5, "resistivity_times_mean_free_path_along_worst_axis_1e-16_ohm_m2": 17.8, "spin_polarisation_of_current_percent": -50}, "structure": {"cell": {"a": 4.086, "c": 4.4}, "sites": [["Hf", "1a", 0, 0, 0], ["Ti", "2e", 0, 0.5, 0.5], ["Zn", "1c", 0.5, 0.5, 0], ["N", "1b", 0, 0, 0.5]], "relaxed_in": "r²SCAN", "starting_structure": "a calculated one from the Alexandria database"}, "ground_state": {"method": "r²SCAN", "program": "dft", "energy_above_hull_meV_per_atom": 67, "magnetic_order": "ferromagnetic", "kind_of_order_is_decided_in_this_method": false}, "notes_on_the_results": {"notes": ["The plasma frequency is 3.10 eV in the ab plane and 3.19 along c, with a root mean square of 3.13.", "The resistivity times λ is 17.5 × 10⁻¹⁶ Ω m² in the ab plane and 17.8 along c, with a harmonic mean of 17.6.", "The mean plasma frequency is 1.56 eV for the majority spin and 2.71 eV for the minority spin, which add in squares. In these sums the two spins have 0.30 and 0.24 states per eV and atom, with root-mean-square velocities of 2.14 and 4.18 × 10⁵ m/s. With one relaxation time, the current's spin polarisation is 50%, in favour of the minority spin.", "The remaining notes are on the crystal's structure and ground state.", "The magnetic order is undecided, since the lowest states are too close to rank with confidence. DFT often gives a metal weak moments that the real one lacks, so this one's may not be real."]}, "run_times": {"this_property": ["r²SCAN single point with band energies (5 atoms, 1,152 k-points, bands at 105 k-points, spin-polarised): 23 s on 4 vCPUs (AMD EPYC).", "r²SCAN single point with band energies, 2 runs (5 atoms, 1,152 k-points, spin-polarised): 9 s (bands at 270 k-points) and 13 s (bands at 320 k-points) on 16 vCPUs (AMD EPYC).", "BoltzTraP2, band interpolation and Boltzmann transport, 2 runs (5 atoms, 7 bands): 5 s (105 irreducible k-points) and 5 s (270 irreducible k-points) on 4 vCPUs (Intel Xeon).", "Together these used 8.1 vCPU-minutes."]}}